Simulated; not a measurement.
{"formula": "SnGe7Te8", "space_group": "R3m", "property": "point defect", "of": {"defect": "Sn vacancy"}, "method": {"name": "r²SCAN+rVV10 supercell at one k-point, searched from several starting structures in PBEsol, corrected for its size, and set against HSE06's band edges, with the energies from a larger supercell of 128 atoms at four k-points", "program": "VASP 6.6.1, with our DFT code for the band edges and the permittivity, and pydefect 0.10.1 for the correction", "known_error": "This sort of defect wasn't checked systematically, but donors' levels deeper than 0.1 eV were 0.4 eV from measured ones on average, and anion vacancies' 0.6 eV; formation energies were 0.5 eV off for Schottky and Frenkel pairs, nearly all in halides, and a like calculation of neutral oxygen vacancies was 0.8 eV off; those tests had no larger supercell."}, "notes": ["At a charge of 0 or above, the vacancy's holes can bond the anions around it in many ways. So further starting structures brought those anions together, or moved one towards the empty site. The most promising new structures, if any, were also relaxed in r²SCAN+rVV10, and count where it finds them clearly lower. A still lower one isn't ruled out."], "caution": "Some of these results are doubtful; see the notes after them.", "values": {"host_band_gap_eV": 0.56, "stable_charges": [0, -1, -2], "transition_levels": [{"charges": "0/-1", "above_valence_band_eV": 0.0, "below_conduction_band_eV": 0.55, "kind": "shallow acceptor"}, {"charges": "-1/-2", "above_valence_band_eV": 0.0, "below_conduction_band_eV": 0.55, "kind": "shallow acceptor"}], "formation_energy_with_fermi_level_at_valence_band_top_eV": {"0": -0.33, "-1": -0.33, "-2": -0.32}, "formation_energy_with_fermi_level_in_mid_gap_eV": -0.88, "growth_for_these_energies": {"favours_the_defect": "most", "chemical_potentials_from_elements_at_0_K_eV": {"Sn": -0.47}, "in_equilibrium_with": ["the phases into which the crystal would decompose, in its place", "solid GeTe from Alexandria", "solid SnTe from the Materials Project", "solid SnGeTe₃ from Alexandria"]}, "opposite_growth": {"chemical_potentials_from_elements_at_0_K_eV": {"Sn": -0.43}, "in_equilibrium_with": ["the phases into which the crystal would decompose, in its place", "elemental Ge", "solid GeTe from Alexandria", "solid SnTe from the Materials Project"], "adds_to_formation_energy_eV": 0.04}}, "structure": {"cell": {"a": 8.415, "c": 21.837}, "sites": [["Sn", "3a", 0, 0, 0], ["Ge", "3a", 0, 0, 0.4979], ["Ge", "9b", 0.1672, 0.8328, 0.3267], ["Ge", "9b", 0.1662, 0.8338, 0.8279], ["Te", "3a", 0, 0, 0.2611], ["Te", "3a", 0, 0, 0.7614], ["Te", "9b", 0.1619, 0.8381, 0.5923], ["Te", "9b", 0.1685, 0.8315, 0.0964]], "relaxed_in": "r²SCAN+rVV10", "starting_structure": "an ordered model of a disordered alloy, made by putting other elements into a structure from the Materials Project or the Crystallography Open Database and relaxing it with the learned potential PET-OMat"}, "ground_state": {"method": "r²SCAN+rVV10", "program": "our DFT code", "energy_above_hull_meV_per_atom": 30, "magnetic_order": "none"}, "notes_on_the_results": {"notes": ["Its formation energy is below zero at every Fermi level, so either the crystal takes up this defect in bulk, or a competing phase that would limit it isn't listed.", "Charges from +2 to −2 were calculated, in a supercell of 64 atoms whose images lie 12.1 Å apart. There, at one mean-value k-point, away from Γ, VASP relaxed 23 defect structures with PBEsol, and then, with r²SCAN+rVV10, the best at each charge that the defect held. A relaxation stops, often at its first step in the second functional, once it is predicted to gain under 4 meV more in the first or 8 meV in the second, and that gain is counted. One that runs out of steps may have up to 50 meV left. The size correction (after Kumagai and Oba) uses a static permittivity of 34 to 93 by axis, from our DFT code's perturbation theory with r²SCAN. That functional gives this crystal a direct gap of only 0.38 eV, so the permittivity is a rough one, from a coarse k-mesh that avoids the points of high symmetry.", "Aligned by the mean electrostatic potential, HSE06's valence-band top lies 0.08 eV below r²SCAN+rVV10's, and its conduction-band bottom 0.11 eV above r²SCAN+rVV10's, whose gap is 0.37 eV with the supercell's settings. These values leave out spin–orbit coupling, which narrows the ground state's gap by 0.02 eV. Unless it is said below, a deep level stays put while those edges move, so its depth changes by that edge's shift.", "With r²SCAN+rVV10, VASP also relaxed the states that the first supercell counted, and that come within 1 eV of being stable, in a larger supercell, of 128 atoms whose images lie 16.8 Å apart, and corrected them likewise. That changed their energies by −0.19 eV at −2. Those relaxations had one k-point, and the energies are from a last single point on a shifted 2×2×2 mesh, which is four k-points. In the first supercell the perfect crystal's atoms relaxed by 0.17 Å (root mean square) from the structure that gives its band edges, and in the larger by only 0.02 Å. So the first move is taken to be an artefact of that cell's one k-point, and those changes include undoing it. The search for the defect's site and structures, and for the charges that it holds, was made in the first cell, so a lower site or state may have been missed, and the bond lengths that are given here are rough. The results include those changes, while the structures and the energy of any state that wasn't run there are the first cell's. Counting from the valence-band top, the first cell alone gave (0/−1) shallow, under 0.01 eV from the valence-band top by a hydrogen-like model; (−1/−2) shallow, under 0.01 eV from the valence-band top by a hydrogen-like model. A still larger cell might move the formation energy by up to as much again, either way.", "The level (0/−1) is shallow: no deeper state of its hole was found by a search that began in PBEsol, and a hydrogen-like model with a calculated band mass of 0.13 free-electron masses binds it by under 0.01 eV. The level (−1/−2) is shallow: no deeper state of its hole was found by a search that began in PBEsol, and a hydrogen-like model with a calculated band mass of 0.13 free-electron masses binds it by under 0.01 eV.", "At a charge of −2, its 6 nearest Te (at first 2.98 to 3.23 Å away) move about 0.1 Å inwards.", "These energies put the crystal 30 meV per atom above its competing phases of other formulas, which is within the functional's error, so it is taken as level with them, which narrows the chemical potentials' range or fixes them.", "With the Fermi level at the valence-band top, the formation energy is 2.31 eV at a charge of +2. By these runs that charge is never stable, and in a larger cell the defect may not keep it.", "The remaining notes are on the crystal's structure and ground state.", "In r²SCAN+rVV10, a gap as narrow as this crystal's is often half the real one, or less."]}, "run_times": {"this_property": ["Our DFT code, r²SCAN single point, 2 runs (16 atoms): 9 s (3×3×3 k-mesh) and 27 s (108 k-points) on 4 vCPUs (Intel Xeon 6975P-C).", "Our DFT code, r²SCAN single point with band energies, 4 runs (16 atoms): from 13 s (4×4×4 k-mesh, bands at 3 k-points) to 1.9 min (4×4×4 k-mesh, bands at 50 k-points) on 4 vCPUs, summing to 3.2 min.", "Our DFT code, HSE06 single point with band energies (16 atoms, 50 k-points, bands at 3 k-points): 4.4 min on 16 vCPUs (AMD EPYC).", "Our DFT code, r²SCAN DFPT permittivity and Born charges with their ground state (16 atoms, 25 k-points): 4.3 min on 16 vCPUs (AMD EPYC).", "Our DFT code, r²SCAN DFPT Γ-point phonons with their ground state (16 atoms, 25 k-points): 29 min on 16 vCPUs (AMD EPYC).", "pydefect, finite-size charge corrections, 12 runs: 2 to 3 s each on 4 vCPUs, summing to 30 s.", "Its runs, timed or not, include those on the perfect crystal, and any on an element, but not those behind its hull of competing phases."]}}